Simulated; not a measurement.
{"formula": "Ta3CP", "space_group": "Cmcm", "property": "electric field gradients and quadrupole couplings", "method": {"name": "r²SCAN", "program": "dft", "known_error": "In our tests on 74 crystals, 83 quadrupole couplings of various elements lay typically 10% from the measured ones, and within 25% four times in five, though small ones can be far off."}, "notes": ["The gradients are for atoms at rest. Vzz is the tensor's principal value of largest size. A coupling is the size of eQVzz/h, for the isotope's tabulated quadrupole moment Q (Stone, IAEA, INDC(NDS)-0833, 2021). A site's number counts its element's sites in the structure's order.", "Spin–orbit coupling is left out, which can move the gradients at and beside Ta. In our tests it moved some heavy elements' by next to nothing, and Bi's in Bi₂Se₃ by over half."], "caution": "Some of these results are doubtful; see the notes after them.", "values": {"sites": {"Ta1": {"Vzz_1e21_V_per_m2": -37.9, "asymmetry": 0.3, "Vzz_axis": "along c", "isotope": "181Ta", "quadrupole_coupling_size_MHz": 2906, "highest_NQR_line_MHz": 617}, "Ta2": {"Vzz_1e21_V_per_m2": 4.93, "asymmetry": 0.1, "Vzz_axis": "at 71° to its shortest bond (to C)", "isotope": "181Ta", "quadrupole_coupling_size_MHz": 378, "highest_NQR_line_MHz": 81.0}, "C": {"Vzz_1e21_V_per_m2": -1.19, "asymmetry": 0.35}, "P": {"Vzz_1e21_V_per_m2": -2.64, "asymmetry": 0.9}}}, "structure": {"cell": {"a": 3.312, "b": 10.463, "c": 8.014}, "sites": [["Ta", "4c", 0, 0.0674, 0.25], ["Ta", "8f", 0, 0.3637, 0.0603], ["C", "4a", 0, 0, 0], ["P", "4c", 0, 0.7434, 0.25]], "relaxed_in": "r²SCAN", "starting_structure": "a calculated one from the Alexandria database"}, "ground_state": {"method": "r²SCAN", "program": "dft", "energy_above_hull_meV_per_atom": 74, "magnetic_order": "none"}, "notes_on_the_results": {"notes": ["By Löwdin's projections, Ta1's d orbitals hold 4.06 electrons, and dxy + dx²−y² − (dxz + dyz)/2 − dz² is −0.06, with z along the axis of Vzz; Ta2's d orbitals hold 4.12 electrons, and dxy + dx²−y² − (dxz + dyz)/2 − dz² is −0.09, with z along the axis of Vzz. These counts move charge from anions to cations, so they compare only between sites with like neighbours, and to about 0.03 electron. A positive imbalance makes Vzz more positive, but uneven p orbitals, which aren't counted, often outweigh it.", "At C and P, a coarser mesh of k-points may change the gradient by up to a quarter, or by 0.04 × 10²¹ V/m² where it is small.", "Where the asymmetry is near 1, Vzz's sign and axis say little."]}, "run_times": {"this_property": ["r²SCAN single point with electric field gradients, 2 runs (10 atoms): 12 s (1,280 k-points) and 15 s (2,880 k-points) on 16 vCPUs (AMD EPYC).", "r²SCAN single point (10 atoms, 600 k-points): 27 s on 4 vCPUs (Intel Xeon).", "Together these used 9.0 vCPU-minutes."]}}